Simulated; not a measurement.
{"formula": "PdPt4Sb2", "space_group": "P4/mmm", "property": "Mössbauer parameters", "of": {"nucleus": "121Sb"}, "method": {"name": "r²SCAN", "program": "dft", "known_error": "In our tests its isomer shifts missed 16 measured ones by 0.5 mm/s on average, and its quadrupole couplings missed 83 measured ones of various elements, three of them Sb's, by 10% in the median."}, "notes": ["The parameters are for atoms at rest. Velocities are for the γ ray of 37.13 keV. The coupling is eQVzz, for the ground level's tabulated quadrupole moment Q of −543 mb (Stone, IAEA, INDC(NDS)-0833, 2021). A site's number counts its element's sites in the structure's order.", "The isomer shift is against InSb, from the density at the nucleus by a straight line that is fitted to the measured shifts of 16 sites. In our tests that line put InSb itself at +0.47 mm/s, and not at zero. How well it ranks similar crystals hasn't been tested.", "Spin–orbit coupling is left out, which can move the gradients at and beside Pt and Sb. In our tests it moved some heavy elements' by next to nothing, and Bi's in Bi₂Se₃ by over half."], "structure": {"cell": {"a": 3.96, "c": 7.904}, "sites": [["Pd", "1a", 0, 0, 0], ["Pt", "4i", 0, 0.5, 0.2671], ["Sb", "1b", 0, 0, 0.5], ["Sb", "1c", 0.5, 0.5, 0]], "relaxed_in": "r²SCAN", "starting_structure": "a calculated one from the Alexandria database"}, "values": {"sites": {"Sb1": {"isomer_shift_mm_per_s": 2.41, "quadrupole_coupling_mm_per_s": 1.52, "Vzz_1e21_V_per_m2": -3.47, "asymmetry": 0, "Vzz_axis": "along c"}, "Sb2": {"isomer_shift_mm_per_s": 0.35, "quadrupole_coupling_mm_per_s": -2.9, "Vzz_1e21_V_per_m2": 6.6, "asymmetry": 0, "Vzz_axis": "along c"}}, "mean_isomer_shift_mm_per_s": 1.38}, "ground_state": {"method": "r²SCAN", "program": "dft", "energy_above_hull_meV_per_atom": 57, "magnetic_order": "none"}, "notes_on_the_results": {"notes": ["By Löwdin's projections, Sb1's valence shell holds 1.58 s and 3.26 p electrons, of which the p orbital along the axis of Vzz holds 1.11 electrons, and the two across it 1.07 each on average; Sb2's valence shell holds 1.66 s and 3.22 p electrons, of which the p orbital along the axis of Vzz holds 1.08 electrons, and the two across it 1.07 each on average. These counts move charge from anions to cations, so they compare only between sites with like neighbours, and to about 0.03 electron. In our tests an imbalance of under 0.2 electron followed the gradient poorly. In a few test crystals an s electron was worth about −19 mm/s of shift, and a p electron +1."]}, "run_times": {"this_property": ["r²SCAN single point with electric field gradients (7 atoms, 3,150 k-points): 10 s on 16 vCPUs (AMD EPYC).", "r²SCAN single point with electric field gradients (7 atoms, 1,536 k-points): 24 s on 4 vCPUs (AMD EPYC).", "r²SCAN single point (7 atoms, 810 k-points): 21 s on 4 vCPUs (AMD EPYC).", "Together these used 5.7 vCPU-minutes."]}}